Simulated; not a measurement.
{"formula": "Nb3Sn", "space_group": "Pm-3n", "property": "the elastic constants, and the bulk, shear and Young's moduli", "method": {"name": "small strains, starting from the crystal as relaxed in rVV10", "program": "VASP 6.6.1", "run_in": "rVV10", "as_run": ["VASP strained the relaxed crystal, in rVV10."], "in_general": "The cell is strained slightly along each independent direction, its atoms are relaxed, and the elastic constants are read from the stresses, in the ground state's own method and magnetic order. The moduli are Hill's means for a dense polycrystal at 0 K. They say how a perfect crystal gives at first, and nothing of when it yields or breaks. Our DFT code, VASP or ABINIT gives the forces and stresses, and our own scripts fit the constants to them. Outside our DFT code they also relax the atoms, and they correct VASP's stress for its cutoff."}, "notes": ["VASP strained the relaxed crystal, in rVV10."], "values": {"bulk_modulus_in_GPa": 161, "shear_modulus_in_GPa": 33, "Young's_modulus_in_GPa": 92}, "structure": {"cell": {"a": 5.353}, "sites": [["Nb", "6c", 0.25, 0, 0.5], ["Sn", "2a", 0, 0, 0]], "relaxed_in": "rVV10", "starting_structure": "a measured one from the Crystallography Open Database"}, "notes_on_the_results": {"notes": ["Elastic constants in GPa (atoms relaxed under strains of about 2%): C₁₁ = 225, C₁₂ = 129, C₄₄ = 25.1.", "A polycrystal, by Hill's mean: bulk modulus 161 GPa, shear modulus 32.6 GPa, Young's modulus 91.7 GPa, Poisson's ratio 0.40."]}, "run_times": {"this_calculation": ["The learned potential PET-OMat, finite-difference Hessian to precondition DFT's relaxation, 2 runs (8 atoms): 9 to 10 s each on 4 vCPUs (Intel Xeon).", "VASP, rVV10 relaxation in a fixed cell for the elastic constants, 2 runs (8 atoms, 13×13×13 k-mesh): 28 min (4 steps) and 33 min (5 steps) on 16 vCPUs.", "Together these used 16 vCPU-hours."]}}